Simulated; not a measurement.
{"series": "A free film of a compound in the phase cubic (Fm-3m) with (111) faces, 5 layers of cations thick, with its lattice free, bare", "what_changes": "the compound", "about": "These values are gathered from the members' own records, and the series may have further members that aren't given here. A pair of members is compared in the methods that have both. The methods disagree on it if two put it in opposite orders, each by more than any stated margin, and it's otherwise too close to tell if one is within that margin. Signs are counted likewise. A percentage is null where the mean size is within the margin. Agreement between methods doesn't show that they're right.", "quantities": [{"quantity": "the mean surface energy of its two faces, in J/m²", "methods_and_checks": ["Single points, in VASP unless another code is named, on r²SCAN+rVV10 structures that the learned potential PET-MAD searched, at 0 K with static nuclei. One-shot HSE06 is HSE06's energy and levels on r²SCAN+rVV10's orbitals, without self-consistency. r²SCAN+rVV10's bare surface energies, as means over Wulff shapes, against 17 measured on oxides, nearly all by calorimetry on powders: 28% off on average (our mark is 25%), and 7 are too large in size; the changes between them are 79% off (mark 50%), and 37 of 49 go the right way. This missed our marks. The measurements disagree too: monoclinic ZrO2 has 3.45 J/m² by its heat of solution (Radha et al., 2009), and 1.93 by that of adsorbing water (Drazin and Castro, 2015). r²SCAN+rVV10's shifts of the outer atoms, against 18 from diffraction on TiO2, Al2O3, MgO and ZnO: 64% off on average (our mark is 40%), and 12 are too large in size; 16 of 18 have the right sign. This missed our marks. A search with twice the effort, from another seed, found a lower form, by over 0.02 J/m², in 0 of 40 bare films that keep their phase. The largest gain was 0.00 J/m², or 0% of their mean surface energy. The records give the forms so found, but a film with no such start may have missed as much."], "members": [{"member": "HfO2", "note": "It keeps its phase only while its symmetry is held.", "r²SCAN+rVV10": 1.198, "r²SCAN": 0.969, "PBEsol": 0.907, "LDA": 1.08, "one-shot HSE06": 0.846}, {"member": "ZrO2", "note": "It keeps its phase only while its symmetry is held.", "r²SCAN+rVV10": 1.145, "r²SCAN": 0.931, "PBEsol": 0.87, "LDA": 1.045, "one-shot HSE06": 0.82}], "agreement": {"margin": 0.02, "all methods": {"on_each_member's_sign": {"agree": 2, "disagree": 0}, "on_each_pair's_order": {"agree": 1, "disagree": 0}}, "r²SCAN against r²SCAN+rVV10": {"on_each_member's_sign": {"agree": 2, "disagree": 0}, "on_each_pair's_order": {"agree": 1, "disagree": 0}, "mean_difference": -0.221, "mean_absolute_difference_as_percent_of_the_mean_size": 18.9, "mean_absolute_difference_in_changes_between_members_as_percent_of_their_mean_size": 28.3}, "PBEsol against r²SCAN+rVV10": {"on_each_member's_sign": {"agree": 2, "disagree": 0}, "on_each_pair's_order": {"agree": 1, "disagree": 0}, "mean_difference": -0.283, "mean_absolute_difference_as_percent_of_the_mean_size": 24.2, "mean_absolute_difference_in_changes_between_members_as_percent_of_their_mean_size": 30.2}, "LDA against r²SCAN+rVV10": {"on_each_member's_sign": {"agree": 2, "disagree": 0}, "on_each_pair's_order": {"agree": 1, "disagree": 0}, "mean_difference": -0.109, "mean_absolute_difference_as_percent_of_the_mean_size": 9.3, "mean_absolute_difference_in_changes_between_members_as_percent_of_their_mean_size": 34.0}, "one-shot HSE06 against r²SCAN+rVV10": {"on_each_member's_sign": {"agree": 2, "disagree": 0}, "on_each_pair's_order": {"agree": 1, "disagree": 0}, "mean_difference": -0.339, "mean_absolute_difference_as_percent_of_the_mean_size": 28.9, "mean_absolute_difference_in_changes_between_members_as_percent_of_their_mean_size": 50.9}}}, {"quantity": "the film's energy over the compound's usual crystal, in meV per cation", "methods_and_checks": ["Single points, in VASP unless another code is named, on r²SCAN+rVV10 structures that the learned potential PET-MAD searched, at 0 K with static nuclei. One-shot HSE06 is HSE06's energy and levels on r²SCAN+rVV10's orbitals, without self-consistency. r²SCAN+rVV10's bare surface energies, as means over Wulff shapes, against 17 measured on oxides, nearly all by calorimetry on powders: 28% off on average (our mark is 25%), and 7 are too large in size; the changes between them are 79% off (mark 50%), and 37 of 49 go the right way. This missed our marks. The measurements disagree too: monoclinic ZrO2 has 3.45 J/m² by its heat of solution (Radha et al., 2009), and 1.93 by that of adsorbing water (Drazin and Castro, 2015). r²SCAN+rVV10's shifts of the outer atoms, against 18 from diffraction on TiO2, Al2O3, MgO and ZnO: 64% off on average (our mark is 40%), and 12 are too large in size; 16 of 18 have the right sign. This missed our marks. A search with twice the effort, from another seed, found a lower form, by over 0.02 J/m², in 0 of 40 bare films that keep their phase. The largest gain was 0.00 J/m², or 0% of their mean surface energy. The records give the forms so found, but a film with no such start may have missed as much."], "members": [{"member": "HfO2", "note": "It keeps its phase only while its symmetry is held.", "r²SCAN+rVV10": 532.0, "r²SCAN": 499.3, "PBEsol": 452.5, "LDA": 462.6, "one-shot HSE06": 470.4}, {"member": "ZrO2", "note": "It keeps its phase only while its symmetry is held.", "r²SCAN+rVV10": 457.4, "r²SCAN": 427.3, "PBEsol": 386.1, "LDA": 386.3, "one-shot HSE06": 403.1}], "agreement": {"margin": 3.0, "all methods": {"on_each_member's_sign": {"agree": 2, "disagree": 0}, "on_each_pair's_order": {"agree": 1, "disagree": 0}}, "r²SCAN against r²SCAN+rVV10": {"on_each_member's_sign": {"agree": 2, "disagree": 0}, "on_each_pair's_order": {"agree": 1, "disagree": 0}, "mean_difference": -31.4, "mean_absolute_difference_as_percent_of_the_mean_size": 6.3, "mean_absolute_difference_in_changes_between_members_as_percent_of_their_mean_size": 3.5}, "PBEsol against r²SCAN+rVV10": {"on_each_member's_sign": {"agree": 2, "disagree": 0}, "on_each_pair's_order": {"agree": 1, "disagree": 0}, "mean_difference": -75.4, "mean_absolute_difference_as_percent_of_the_mean_size": 15.2, "mean_absolute_difference_in_changes_between_members_as_percent_of_their_mean_size": 11.0}, "LDA against r²SCAN+rVV10": {"on_each_member's_sign": {"agree": 2, "disagree": 0}, "on_each_pair's_order": {"agree": 1, "disagree": 0}, "mean_difference": -70.2, "mean_absolute_difference_as_percent_of_the_mean_size": 14.2, "mean_absolute_difference_in_changes_between_members_as_percent_of_their_mean_size": 2.3}, "one-shot HSE06 against r²SCAN+rVV10": {"on_each_member's_sign": {"agree": 2, "disagree": 0}, "on_each_pair's_order": {"agree": 1, "disagree": 0}, "mean_difference": -57.9, "mean_absolute_difference_as_percent_of_the_mean_size": 11.7, "mean_absolute_difference_in_changes_between_members_as_percent_of_their_mean_size": 9.8}}}, {"quantity": "the film's gap, in eV", "methods_and_checks": ["Single points, in VASP unless another code is named, on r²SCAN+rVV10 structures that the learned potential PET-MAD searched, at 0 K with static nuclei. One-shot HSE06 is HSE06's energy and levels on r²SCAN+rVV10's orbitals, without self-consistency. The crystals' ionisation energies in HSE06, one-shot or self-consistent, against 9 from photoemission on oxides and GaN: 7% off on average (our mark is 10%), and 3 are too large in size; the changes between them are 71% off (mark 50%), and 24 of 27 go the right way. This missed our marks. A search with twice the effort, from another seed, found a lower form, by over 0.02 J/m², in 0 of 40 bare films that keep their phase. The largest gain was 0.00 J/m², or 0% of their mean surface energy. The records give the forms so found, but a film with no such start may have missed as much. One-shot gaps are wider than self-consistent ones by 10% in TiO2, 32% in CeO2, and within 5% of them in our other compounds that had both."], "members": [{"member": "HfO2", "note": "It keeps its phase only while its symmetry is held.", "r²SCAN+rVV10": 4.57, "one-shot HSE06": 5.74}, {"member": "ZrO2", "note": "It keeps its phase only while its symmetry is held.", "r²SCAN+rVV10": 4.12, "one-shot HSE06": 5.32}], "agreement": {"margin": 0.05, "one-shot HSE06 against r²SCAN+rVV10": {"on_each_member's_sign": {"agree": 2, "disagree": 0}, "on_each_pair's_order": {"agree": 1, "disagree": 0}, "mean_difference": 1.19, "mean_absolute_difference_as_percent_of_the_mean_size": 27.3, "mean_absolute_difference_in_changes_between_members_as_percent_of_their_mean_size": 6.7}}}, {"quantity": "the crystal's ionisation energy through the film's faces, as their mean, in eV", "methods_and_checks": ["Single points, in VASP unless another code is named, on r²SCAN+rVV10 structures that the learned potential PET-MAD searched, at 0 K with static nuclei. One-shot HSE06 is HSE06's energy and levels on r²SCAN+rVV10's orbitals, without self-consistency. The crystals' ionisation energies in HSE06, one-shot or self-consistent, against 9 from photoemission on oxides and GaN: 7% off on average (our mark is 10%), and 3 are too large in size; the changes between them are 71% off (mark 50%), and 24 of 27 go the right way. This missed our marks. A search with twice the effort, from another seed, found a lower form, by over 0.02 J/m², in 0 of 40 bare films that keep their phase. The largest gain was 0.00 J/m², or 0% of their mean surface energy. The records give the forms so found, but a film with no such start may have missed as much. One-shot gaps are wider than self-consistent ones by 10% in TiO2, 32% in CeO2, and within 5% of them in our other compounds that had both."], "members": [{"member": "HfO2", "note": "It keeps its phase only while its symmetry is held.", "r²SCAN+rVV10": 7.27, "one-shot HSE06": 7.97}, {"member": "ZrO2", "note": "It keeps its phase only while its symmetry is held.", "r²SCAN+rVV10": 7.25, "one-shot HSE06": 7.95}], "agreement": {"margin": 0.05, "one-shot HSE06 against r²SCAN+rVV10": {"on_each_member's_sign": {"agree": 2, "disagree": 0}, "on_each_pair's_order": {"agree": 0, "disagree": 0, "too_close_to_tell": 1}, "mean_difference": 0.7, "mean_absolute_difference_as_percent_of_the_mean_size": 9.6, "mean_absolute_difference_in_changes_between_members_as_percent_of_their_mean_size": null}}}, {"quantity": "the mean strain of the free lattice, in per cent", "methods_and_checks": ["Single points, in VASP unless another code is named, on r²SCAN+rVV10 structures that the learned potential PET-MAD searched, at 0 K with static nuclei. One-shot HSE06 is HSE06's energy and levels on r²SCAN+rVV10's orbitals, without self-consistency. It hasn't been checked against measurements. A search with twice the effort, from another seed, found a lower form, by over 0.02 J/m², in 0 of 40 bare films that keep their phase. The largest gain was 0.00 J/m², or 0% of their mean surface energy. The records give the forms so found, but a film with no such start may have missed as much."], "members": [{"member": "HfO2", "note": "It keeps its phase only while its symmetry is held.", "r²SCAN+rVV10": -2.36}, {"member": "ZrO2", "note": "It keeps its phase only while its symmetry is held.", "r²SCAN+rVV10": -2.25}]}]}